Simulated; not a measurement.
{"formula": "Rb2CuZn3F12", "space_group": "P2_1/m", "property": "relaxed structure and formation energy", "method": {"name": "r²SCAN", "program": "dft", "known_error": "On oxides and halides in our tests, it missed measured formation enthalpies by 0.07 eV per atom and volumes by 1% on average. Its competing phases and elements may have used any of our builds. Put on one zero, their energies agreed within 0.13 meV per atom in nine of ten, but about one magnetic run in fifty ended in another state."}, "notes": ["A learned potential took the relaxation's first steps, and DFT finished it. No distortion of lower symmetry was looked for, except any that an order of spins or orbitals brings, so the crystal may be unstable against one.", "The hull is built from a list of measured and predicted phases of these elements, in the same method. Most of those were relaxed by a learned potential and then loosely by DFT, which in a few left the potential's cell as it was.", "In our tests the cohesive energies of 22 transition metals missed by 0.4 eV per atom on average, and a compound carries its elements' errors in proportion.", "The states at the Fermi level are averaged over about 0.1 eV.", "A label such as Rb1 counts that element's sites, in the structure's order.", "The formation energy is relative to bcc Rb, fcc Cu, hcp Zn and F₂ molecules.", "Our list of phases has no other structure of this formula, so none was compared.", "Without a U, r²SCAN can turn an insulating oxide or halide with moments into a metal.", "r²SCAN can give a metal moments that are too large, or that the real one lacks, and can choose the wrong order."], "values": {"formation_energy_eV_per_atom": -2.406, "energy_above_hull_meV_per_atom": 0, "cohesive_energy_eV_per_atom": 3.54, "band_gap_eV": 0.0, "states_at_fermi_level_per_eV_per_atom": 0.26, "unenhanced_sommerfeld_coefficient_mJ_per_K2_per_mol_of_atoms": 0.61, "density_g_per_cm3": 4.2, "volume_Å3_per_atom": 14.48, "magnetic_order": "ferromagnetic", "kind_of_order_is_decided_in_this_method": true, "net_moment_μB_per_formula_unit": 1.19, "dimensions_of_bonding": 3, "is_polar": false, "nearest_neighbours_Å": {"Cu–F": 1.88, "Zn–F": 1.92, "Rb–F": 3.0}, "neighbours": {"Rb1": "11 F at 3.00 to 3.45 Å [2 more F at 3.65 Å]", "Rb2": "11 F at 3.01 to 3.48 Å [2 more F at 3.61 Å]", "Cu": "6 F at 1.88 Å [CuF₆ octahedron, angles 86 to 98°]", "Zn1, Zn2 and Zn3": "6 F at 1.92 to 2.06 Å [ZnF₆ octahedron, angles 83 to 103°]", "F1, F5 and F7": "2 Zn at 1.92 to 1.97 Å (130 to 136° apart) and 2 Rb at 3.00 to 3.48 Å", "F2 and F4": "1 Cu at 1.88 Å, 1 Zn at 2.02 to 2.04 Å (Cu–F–Zn 131 to 139°) and 1 Rb at 3.01 to 3.19 Å", "F3": "2 Zn at 1.94 Å (135° apart) and 2 Rb at 3.05 and 3.45 Å", "F6 and F8": "1 Cu at 1.88 Å, 1 Zn at 1.99 to 2.06 Å (Cu–F–Zn 134 to 140°) and 2 Rb at 3.06 to 3.28 Å"}, "shortest_distances_of_other_pairs_Å": {"Zn–Zn": 3.55, "Cu–Zn": 3.57, "Rb–Cu": 3.85}, "lowest_mixture_of_other_formulas": [{"formula": "ZnF2", "space_group": "P4_2/mnm", "share_of_atoms": 0.5, "formation_energy_eV_per_atom": -2.591, "structure_is_from": "the Materials Project"}, {"formula": "Rb2CuF6", "space_group": "I4/mmm", "share_of_atoms": 0.5, "formation_energy_eV_per_atom": -2.212, "structure_is_from": "the Materials Project"}], "energy_above_that_mixture_meV_per_atom": -4}, "structure": {"cell": {"a": 7.189, "b": 7.174, "c": 10.109, "beta": 91.42}, "sites": [["Rb", "2e", 0.0065, 0.25, 0.6277], ["Rb", "2e", 0.5141, 0.25, 0.8723], ["Cu", "2e", 0.7124, 0.25, 0.2298], ["Zn", "2a", 0, 0, 0], ["Zn", "2d", 0.5, 0, 0.5], ["Zn", "2e", 0.2201, 0.25, 0.2659], ["F", "2e", 0.0411, 0.25, 0.9362], ["F", "2e", 0.4643, 0.25, 0.1667], ["F", "2e", 0.5306, 0.25, 0.5716], ["F", "2e", 0.9491, 0.25, 0.3138], ["F", "4f", 0.163, 0.0351, 0.1517], ["F", "4f", 0.2335, 0.5673, 0.8969], ["F", "4f", 0.2669, 0.0638, 0.404], ["F", "4f", 0.3463, 0.5519, 0.6566]], "relaxed_in": "r²SCAN", "before_relaxation": {"source": "a calculated one from the Alexandria database", "space_group": "R-3m", "cell": {"a": 7.297, "c": 18.234}, "sites": [["Rb", "6c", 0, 0, 0.3775], ["Cu", "3a", 0, 0, 0], ["Zn", "9d", 0.5, 0, 0.5], ["F", "18h", 0.126, 0.874, 0.9427], ["F", "18h", 0.1326, 0.8674, 0.1943]]}}, "notes_on_the_results": {"notes": ["The crystal's relaxation began in space group R-3m with 18 atoms in the primitive cell, and didn't keep that symmetry.", "Through its 6 F, Cu shares corners with 6 Zn. Through its 6 F, each Zn shares corners with 2 Cu and 4 Zn (Zn–F–Zn 130 to 136°). That count leaves out Rb.", "Its Fermi level lies about 0.5 eV below a gap of about 1.0 eV, with 2 holes between them for every 36 atoms."]}, "run_times": {"relaxation_and_ground_state": ["The learned potential PET-MAD, first guess at the structure, which DFT may not use (18 atoms): 13 s on 4 vCPUs (AMD EPYC).", "r²SCAN single point, 5 runs (18 atoms): from 19 s (5×5×5 k-mesh, light settings) to 36 s (50 k-points, spin-polarised) on 4 vCPUs (Intel Xeon), summing to 2.4 min.", "r²SCAN single point, 13 runs (spin-polarised): from 6 s (36 atoms, 64 k-points, light settings) to 7.5 min (72 atoms, 128 k-points) on 16 vCPUs, summing to 21 min.", "r²SCAN relaxation, 3 runs (spin-polarised): from 16 s (18 atoms, 196 k-points, 6 steps) to 6.8 min (72 atoms, 40 k-points, 9 steps) on 16 vCPUs, summing to 8.4 min.", "r²SCAN single point with band energies, 2 runs (36 atoms, 200 k-points, spin-polarised): 3.4 min (bands at 56 k-points) and 3.5 min (bands at 160 k-points) on 16 vCPUs (Intel Xeon).", "Together these used 9.9 vCPU-hours."]}}